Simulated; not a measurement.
{"series": "On HfF₄(-111), one Hf atom takes 1 of an anionic ligand in exchange for the surface's halide", "what_changes": "the ligand", "about": "These values are gathered from the members' own records, and the series may have further members that aren't given here. A pair of members is compared in the methods that have both. The methods disagree on it if two put it in opposite orders, each by more than any stated margin, and it's otherwise too close to tell if one is within that margin. Signs are counted likewise. A percentage is null where the mean size is within the margin. Agreement between methods doesn't show that they're right.", "quantities": [{"quantity": "the energy to take up the last ligand from its acid, in eV", "methods_and_checks": ["A model of a step in thermal atomic layer etching. Materials and reagents are varied systematically, so this pair needn't be a known or workable etch. Each value is the energy of its equation's right side less the left, so a large positive one is a very unfavourable step. What isn't in square brackets is a gas. Each gas is the one written molecule, though some would condense or form dimers, as those of Al and Ga do strongly. Plane-wave PAW DFT, with no zero-point terms. Learned potentials proposed the structures, r²SCAN+rVV10 converged them, and any other method is a single point on those. RPBE has no dispersion term, so can put a state that dispersion binds, as it does a large adsorbed molecule, far too high. This sort missed our check against the temperatures at which chlorosilanes and TiCl₄ begin to etch fluoride powders, which tests only an order. Over 17 cases, the energy of an atom's whole removal from one flat face in r²SCAN+rVV10 put 28 of 38 like pairs (74%) in the measured order, where the mark was 75% and chance gives 50%. Those cases rest on seven slabs, and no other ligand or sort of surface was tested. With two or more ligands on the atom, one search alone can miss a far lower form. "], "members": [{"member": "CH₃", "note": "[surface] + CH₄ → [Hf with 1 CH₃] + HF. This slab ends otherwise than ZrF₄'s of the same face, with two terminal F on the site for one, so their difference isn't the element's.", "r²SCAN+rVV10": 2.43, "HSE06-D3(BJ)": 2.27, "rev-vdW-DF2": 2.36, "RPBE": 2.39, "ωB97M-V": 2.32}, {"member": "Cl", "note": "[surface] + HCl → [Hf with 1 Cl] + HF. This slab ends otherwise than ZrF₄'s of the same face, with two terminal F on the site for one, so their difference isn't the element's.", "r²SCAN+rVV10": 0.22, "HSE06-D3(BJ)": 0.13, "rev-vdW-DF2": 0.24, "RPBE": 0.3, "ωB97M-V": 0.21}, {"member": "C₂H₅", "note": "[surface] + C₂H₆ → [Hf with 1 C₂H₅] + HF. This slab ends otherwise than ZrF₄'s of the same face, with two terminal F on the site for one, so their difference isn't the element's.", "r²SCAN+rVV10": 2.36, "HSE06-D3(BJ)": 2.23, "rev-vdW-DF2": 2.35, "RPBE": 2.76, "ωB97M-V": 2.27}, {"member": "H", "note": "[surface] + H₂ → [Hf with 1 H] + HF. With 1 H, 1 H lies under the surface, and no way there was calculated. So that state's energy isn't that of binding on top. This slab ends otherwise than ZrF₄'s of the same face, with two terminal F on the site for one, so their difference isn't the element's.", "r²SCAN+rVV10": 2.12, "HSE06-D3(BJ)": 1.84, "rev-vdW-DF2": 1.94, "RPBE": 1.68, "ωB97M-V": 2.03}, {"member": "Me₂amd", "note": "[surface] + H(Me₂amd) → [Hf with 1 Me₂amd] + HF. Me₂amd is N,N'-dimethylacetamidinate. This slab ends otherwise than ZrF₄'s of the same face, with two terminal F on the site for one, so their difference isn't the element's.", "r²SCAN+rVV10": -0.58, "HSE06-D3(BJ)": -0.64, "rev-vdW-DF2": -0.45, "RPBE": 0.35, "ωB97M-V": -0.63}, {"member": "NMe₂", "note": "[surface] + HNMe₂ → [Hf with 1 NMe₂] + HF. NMe₂ is dimethylamide. This slab ends otherwise than ZrF₄'s of the same face, with two terminal F on the site for one, so their difference isn't the element's.", "r²SCAN+rVV10": 0.74, "HSE06-D3(BJ)": 0.68, "rev-vdW-DF2": 0.73, "RPBE": 1.2, "ωB97M-V": 0.74}, {"member": "OCH₃", "note": "[surface] + CH₃OH → [Hf with 1 OCH₃] + HF. This slab ends otherwise than ZrF₄'s of the same face, with two terminal F on the site for one, so their difference isn't the element's.", "r²SCAN+rVV10": 0.06, "HSE06-D3(BJ)": -0.01, "rev-vdW-DF2": 0.03, "RPBE": 0.26, "ωB97M-V": 0.04}, {"member": "acac", "note": "[surface] + Hacac → [Hf with 1 acac] + HF. acac is acetylacetonate. This slab ends otherwise than ZrF₄'s of the same face, with two terminal F on the site for one, so their difference isn't the element's.", "r²SCAN+rVV10": -0.87, "HSE06-D3(BJ)": -0.87, "rev-vdW-DF2": -0.67, "RPBE": 0.13, "ωB97M-V": -0.95}, {"member": "hfac", "note": "[surface] + Hhfac → [Hf with 1 hfac] + HF. hfac is hexafluoroacetylacetonate. This slab ends otherwise than ZrF₄'s of the same face, with two terminal F on the site for one, so their difference isn't the element's.", "r²SCAN+rVV10": -0.62, "HSE06-D3(BJ)": -0.47, "rev-vdW-DF2": -0.32, "RPBE": 0.65, "ωB97M-V": -0.64}], "agreement": {"margin": 0.03, "all methods but RPBE": {"on_each_member's_sign": {"agree": 8, "disagree": 0, "too_close_to_tell": 1}, "on_each_pair's_order": {"agree": 34, "disagree": 1, "too_close_to_tell": 1}}, "all methods": {"on_each_member's_sign": {"agree": 5, "disagree": 3, "too_close_to_tell": 1}, "on_each_pair's_order": {"agree": 30, "disagree": 6}}, "HSE06-D3(BJ) against r²SCAN+rVV10": {"on_each_member's_sign": {"agree": 8, "disagree": 0, "too_close_to_tell": 1}, "on_each_pair's_order": {"agree": 35, "disagree": 1}, "mean_difference": -0.0778, "mean_absolute_difference_as_percent_of_the_mean_size": 10.0, "mean_absolute_difference_in_changes_between_members_as_percent_of_their_mean_size": 8.4}, "rev-vdW-DF2 against r²SCAN+rVV10": {"on_each_member's_sign": {"agree": 8, "disagree": 0, "too_close_to_tell": 1}, "on_each_pair's_order": {"agree": 34, "disagree": 1, "too_close_to_tell": 1}, "mean_difference": 0.0389, "mean_absolute_difference_as_percent_of_the_mean_size": 9.5, "mean_absolute_difference_in_changes_between_members_as_percent_of_their_mean_size": 10.9}, "ωB97M-V against r²SCAN+rVV10": {"on_each_member's_sign": {"agree": 9, "disagree": 0}, "on_each_pair's_order": {"agree": 35, "disagree": 0, "too_close_to_tell": 1}, "mean_difference": -0.0522, "mean_absolute_difference_as_percent_of_the_mean_size": 4.7, "mean_absolute_difference_in_changes_between_members_as_percent_of_their_mean_size": 3.1}, "RPBE against r²SCAN+rVV10": {"on_each_member's_sign": {"agree": 6, "disagree": 3}, "on_each_pair's_order": {"agree": 30, "disagree": 6}, "mean_difference": 0.429, "mean_absolute_difference_as_percent_of_the_mean_size": 48.2, "mean_absolute_difference_in_changes_between_members_as_percent_of_their_mean_size": 42.2}}}, {"quantity": "the energy for the atom to leave with its ligands, in eV", "methods_and_checks": ["A model of a step in thermal atomic layer etching. Materials and reagents are varied systematically, so this pair needn't be a known or workable etch. Each value is the energy of its equation's right side less the left, so a large positive one is a very unfavourable step. What isn't in square brackets is a gas. Each gas is the one written molecule, though some would condense or form dimers, as those of Al and Ga do strongly. Plane-wave PAW DFT, with no zero-point terms. Learned potentials proposed the structures, r²SCAN+rVV10 converged them, and any other method is a single point on those. RPBE has no dispersion term, so can put a state that dispersion binds, as it does a large adsorbed molecule, far too high. This sort missed our check against the temperatures at which chlorosilanes and TiCl₄ begin to etch fluoride powders, which tests only an order. Over 17 cases, the energy of an atom's whole removal from one flat face in r²SCAN+rVV10 put 28 of 38 like pairs (74%) in the measured order, where the mark was 75% and chance gives 50%. Those cases rest on seven slabs, and no other ligand or sort of surface was tested. With two or more ligands on the atom, one search alone can miss a far lower form. "], "members": [{"member": "CH₃", "note": "[Hf with 1 CH₃] → [vacancy] + HfF₃(CH₃). This slab ends otherwise than ZrF₄'s of the same face, with two terminal F on the site for one, so their difference isn't the element's.", "r²SCAN+rVV10": 2.81, "HSE06-D3(BJ)": 2.67, "rev-vdW-DF2": 2.2, "RPBE": 0.97, "ωB97M-V": 2.83}, {"member": "Cl", "note": "[Hf with 1 Cl] → [vacancy] + HfF₃Cl. This slab ends otherwise than ZrF₄'s of the same face, with two terminal F on the site for one, so their difference isn't the element's.", "r²SCAN+rVV10": 2.92, "HSE06-D3(BJ)": 2.78, "rev-vdW-DF2": 2.31, "RPBE": 1.07, "ωB97M-V": 2.92}, {"member": "C₂H₅", "note": "[Hf with 1 C₂H₅] → [vacancy] + HfF₃(C₂H₅). This slab ends otherwise than ZrF₄'s of the same face, with two terminal F on the site for one, so their difference isn't the element's.", "r²SCAN+rVV10": 2.95, "HSE06-D3(BJ)": 2.8, "rev-vdW-DF2": 2.27, "RPBE": 0.71, "ωB97M-V": 2.98}, {"member": "H", "note": "[Hf with 1 H] → [vacancy] + HfHF₃. With 1 H, 1 H lies under the surface, and no way there was calculated. So that state's energy isn't that of binding on top. This slab ends otherwise than ZrF₄'s of the same face, with two terminal F on the site for one, so their difference isn't the element's.", "r²SCAN+rVV10": 3.0, "HSE06-D3(BJ)": 2.91, "rev-vdW-DF2": 2.49, "RPBE": 1.46, "ωB97M-V": 2.92}, {"member": "Me₂amd", "note": "[Hf with 1 Me₂amd] → [vacancy] + HfF₃(Me₂amd). This slab ends otherwise than ZrF₄'s of the same face, with two terminal F on the site for one, so their difference isn't the element's.", "r²SCAN+rVV10": 3.74, "HSE06-D3(BJ)": 3.57, "rev-vdW-DF2": 3.04, "RPBE": 1.27, "ωB97M-V": 3.73}, {"member": "NMe₂", "note": "[Hf with 1 NMe₂] → [vacancy] + HfF₃(NMe₂). This slab ends otherwise than ZrF₄'s of the same face, with two terminal F on the site for one, so their difference isn't the element's.", "r²SCAN+rVV10": 3.32, "HSE06-D3(BJ)": 3.16, "rev-vdW-DF2": 2.67, "RPBE": 1.14, "ωB97M-V": 3.31}, {"member": "OCH₃", "note": "[Hf with 1 OCH₃] → [vacancy] + HfF₃(OCH₃). This slab ends otherwise than ZrF₄'s of the same face, with two terminal F on the site for one, so their difference isn't the element's.", "r²SCAN+rVV10": 3.27, "HSE06-D3(BJ)": 3.12, "rev-vdW-DF2": 2.66, "RPBE": 1.32, "ωB97M-V": 3.24}, {"member": "acac", "note": "[Hf with 1 acac] → [vacancy] + HfF₃(acac). This slab ends otherwise than ZrF₄'s of the same face, with two terminal F on the site for one, so their difference isn't the element's.", "r²SCAN+rVV10": 3.53, "HSE06-D3(BJ)": 3.37, "rev-vdW-DF2": 2.85, "RPBE": 1.08, "ωB97M-V": 3.53}, {"member": "hfac", "note": "[Hf with 1 hfac] → [vacancy] + HfF₃(hfac). This slab ends otherwise than ZrF₄'s of the same face, with two terminal F on the site for one, so their difference isn't the element's.", "r²SCAN+rVV10": 3.45, "HSE06-D3(BJ)": 3.15, "rev-vdW-DF2": 2.66, "RPBE": 0.72, "ωB97M-V": 3.42}], "agreement": {"margin": 0.03, "all methods but RPBE": {"on_each_member's_sign": {"agree": 9, "disagree": 0}, "on_each_pair's_order": {"agree": 30, "disagree": 2, "too_close_to_tell": 4}}, "all methods": {"on_each_member's_sign": {"agree": 9, "disagree": 0}, "on_each_pair's_order": {"agree": 17, "disagree": 16, "too_close_to_tell": 3}}, "HSE06-D3(BJ) against r²SCAN+rVV10": {"on_each_member's_sign": {"agree": 9, "disagree": 0}, "on_each_pair's_order": {"agree": 33, "disagree": 0, "too_close_to_tell": 3}, "mean_difference": -0.162, "mean_absolute_difference_as_percent_of_the_mean_size": 5.0, "mean_absolute_difference_in_changes_between_members_as_percent_of_their_mean_size": 14.3}, "rev-vdW-DF2 against r²SCAN+rVV10": {"on_each_member's_sign": {"agree": 9, "disagree": 0}, "on_each_pair's_order": {"agree": 32, "disagree": 0, "too_close_to_tell": 4}, "mean_difference": -0.649, "mean_absolute_difference_as_percent_of_the_mean_size": 20.1, "mean_absolute_difference_in_changes_between_members_as_percent_of_their_mean_size": 23.3}, "ωB97M-V against r²SCAN+rVV10": {"on_each_member's_sign": {"agree": 9, "disagree": 0}, "on_each_pair's_order": {"agree": 33, "disagree": 1, "too_close_to_tell": 2}, "mean_difference": -0.0122, "mean_absolute_difference_as_percent_of_the_mean_size": 0.7, "mean_absolute_difference_in_changes_between_members_as_percent_of_their_mean_size": 9.6}, "RPBE against r²SCAN+rVV10": {"on_each_member's_sign": {"agree": 9, "disagree": 0}, "on_each_pair's_order": {"agree": 19, "disagree": 14, "too_close_to_tell": 3}, "mean_difference": -2.14, "mean_absolute_difference_as_percent_of_the_mean_size": 66.4, "mean_absolute_difference_in_changes_between_members_as_percent_of_their_mean_size": 118.5}}}, {"quantity": "the energy of the whole removal from this site, in eV", "methods_and_checks": ["A model of a step in thermal atomic layer etching. Materials and reagents are varied systematically, so this pair needn't be a known or workable etch. Each value is the energy of its equation's right side less the left, so a large positive one is a very unfavourable step. What isn't in square brackets is a gas. Each gas is the one written molecule, though some would condense or form dimers, as those of Al and Ga do strongly. Plane-wave PAW DFT, with no zero-point terms. Learned potentials proposed the structures, r²SCAN+rVV10 converged them, and any other method is a single point on those. RPBE has no dispersion term, so can put a state that dispersion binds, as it does a large adsorbed molecule, far too high. This sort missed our check against the temperatures at which chlorosilanes and TiCl₄ begin to etch fluoride powders, which tests only an order. Over 17 cases, the energy of an atom's whole removal from one flat face in r²SCAN+rVV10 put 28 of 38 like pairs (74%) in the measured order, where the mark was 75% and chance gives 50%. Those cases rest on seven slabs, and no other ligand or sort of surface was tested. With two or more ligands on the atom, one search alone can miss a far lower form. "], "members": [{"member": "CH₃", "note": "[surface] + CH₄ → [vacancy] + HfF₃(CH₃) + HF. This slab ends otherwise than ZrF₄'s of the same face, with two terminal F on the site for one, so their difference isn't the element's.", "r²SCAN+rVV10": 5.24, "HSE06-D3(BJ)": 4.94, "rev-vdW-DF2": 4.55, "RPBE": 3.36, "ωB97M-V": 5.15}, {"member": "Cl", "note": "[surface] + HCl → [vacancy] + HfF₃Cl + HF. This slab ends otherwise than ZrF₄'s of the same face, with two terminal F on the site for one, so their difference isn't the element's.", "r²SCAN+rVV10": 3.14, "HSE06-D3(BJ)": 2.92, "rev-vdW-DF2": 2.55, "RPBE": 1.37, "ωB97M-V": 3.13}, {"member": "C₂H₅", "note": "[surface] + C₂H₆ → [vacancy] + HfF₃(C₂H₅) + HF. This slab ends otherwise than ZrF₄'s of the same face, with two terminal F on the site for one, so their difference isn't the element's.", "r²SCAN+rVV10": 5.31, "HSE06-D3(BJ)": 5.03, "rev-vdW-DF2": 4.62, "RPBE": 3.47, "ωB97M-V": 5.25}, {"member": "H", "note": "[surface] + H₂ → [vacancy] + HfHF₃ + HF. This slab ends otherwise than ZrF₄'s of the same face, with two terminal F on the site for one, so their difference isn't the element's.", "r²SCAN+rVV10": 5.12, "HSE06-D3(BJ)": 4.75, "rev-vdW-DF2": 4.43, "RPBE": 3.15, "ωB97M-V": 4.95}, {"member": "Me₂amd", "note": "[surface] + H(Me₂amd) → [vacancy] + HfF₃(Me₂amd) + HF. This slab ends otherwise than ZrF₄'s of the same face, with two terminal F on the site for one, so their difference isn't the element's.", "r²SCAN+rVV10": 3.15, "HSE06-D3(BJ)": 2.93, "rev-vdW-DF2": 2.59, "RPBE": 1.62, "ωB97M-V": 3.1}, {"member": "NMe₂", "note": "[surface] + HNMe₂ → [vacancy] + HfF₃(NMe₂) + HF. This slab ends otherwise than ZrF₄'s of the same face, with two terminal F on the site for one, so their difference isn't the element's.", "r²SCAN+rVV10": 4.06, "HSE06-D3(BJ)": 3.83, "rev-vdW-DF2": 3.4, "RPBE": 2.33, "ωB97M-V": 4.05}, {"member": "OCH₃", "note": "[surface] + CH₃OH → [vacancy] + HfF₃(OCH₃) + HF. This slab ends otherwise than ZrF₄'s of the same face, with two terminal F on the site for one, so their difference isn't the element's.", "r²SCAN+rVV10": 3.32, "HSE06-D3(BJ)": 3.11, "rev-vdW-DF2": 2.68, "RPBE": 1.58, "ωB97M-V": 3.28}, {"member": "acac", "note": "[surface] + Hacac → [vacancy] + HfF₃(acac) + HF. This slab ends otherwise than ZrF₄'s of the same face, with two terminal F on the site for one, so their difference isn't the element's.", "r²SCAN+rVV10": 2.66, "HSE06-D3(BJ)": 2.5, "rev-vdW-DF2": 2.17, "RPBE": 1.21, "ωB97M-V": 2.57}, {"member": "hfac", "note": "[surface] + Hhfac → [vacancy] + HfF₃(hfac) + HF. This slab ends otherwise than ZrF₄'s of the same face, with two terminal F on the site for one, so their difference isn't the element's.", "r²SCAN+rVV10": 2.83, "HSE06-D3(BJ)": 2.68, "rev-vdW-DF2": 2.34, "RPBE": 1.36, "ωB97M-V": 2.77}], "agreement": {"margin": 0.03, "all methods but RPBE": {"on_each_member's_sign": {"agree": 9, "disagree": 0}, "on_each_pair's_order": {"agree": 35, "disagree": 0, "too_close_to_tell": 1}}, "all methods": {"on_each_member's_sign": {"agree": 9, "disagree": 0}, "on_each_pair's_order": {"agree": 33, "disagree": 1, "too_close_to_tell": 2}}, "HSE06-D3(BJ) against r²SCAN+rVV10": {"on_each_member's_sign": {"agree": 9, "disagree": 0}, "on_each_pair's_order": {"agree": 35, "disagree": 0, "too_close_to_tell": 1}, "mean_difference": -0.238, "mean_absolute_difference_as_percent_of_the_mean_size": 6.1, "mean_absolute_difference_in_changes_between_members_as_percent_of_their_mean_size": 6.4}, "rev-vdW-DF2 against r²SCAN+rVV10": {"on_each_member's_sign": {"agree": 9, "disagree": 0}, "on_each_pair's_order": {"agree": 35, "disagree": 0, "too_close_to_tell": 1}, "mean_difference": -0.611, "mean_absolute_difference_as_percent_of_the_mean_size": 15.8, "mean_absolute_difference_in_changes_between_members_as_percent_of_their_mean_size": 7.6}, "ωB97M-V against r²SCAN+rVV10": {"on_each_member's_sign": {"agree": 9, "disagree": 0}, "on_each_pair's_order": {"agree": 35, "disagree": 0, "too_close_to_tell": 1}, "mean_difference": -0.0644, "mean_absolute_difference_as_percent_of_the_mean_size": 1.7, "mean_absolute_difference_in_changes_between_members_as_percent_of_their_mean_size": 4.4}, "RPBE against r²SCAN+rVV10": {"on_each_member's_sign": {"agree": 9, "disagree": 0}, "on_each_pair's_order": {"agree": 33, "disagree": 1, "too_close_to_tell": 2}, "mean_difference": -1.71, "mean_absolute_difference_as_percent_of_the_mean_size": 44.2, "mean_absolute_difference_in_changes_between_members_as_percent_of_their_mean_size": 17.5}}}, {"quantity": "the energy of the whole removal from the bulk crystal, in eV", "methods_and_checks": ["A model of a step in thermal atomic layer etching. Materials and reagents are varied systematically, so this pair needn't be a known or workable etch. Each value is the energy of its equation's right side less the left, so a large positive one is a very unfavourable step. What isn't in square brackets is a gas. Each gas is the one written molecule, though some would condense or form dimers, as those of Al and Ga do strongly. Plane-wave PAW DFT, with no zero-point terms. Learned potentials proposed the structures, r²SCAN+rVV10 converged them, and any other method is a single point on those. RPBE has no dispersion term, so can put a state that dispersion binds, as it does a large adsorbed molecule, far too high. This sort missed our check against the temperatures at which chlorosilanes and TiCl₄ begin to etch fluoride powders, which tests only an order. Over 17 cases, the energy of an atom's whole removal from one flat face in r²SCAN+rVV10 put 28 of 38 like pairs (74%) in the measured order, where the mark was 75% and chance gives 50%. Those cases rest on seven slabs, and no other ligand or sort of surface was tested. With two or more ligands on the atom, one search alone can miss a far lower form. "], "members": [{"member": "CH₃", "note": "[Hf's share of the crystal] + CH₄ → HfF₃(CH₃) + HF.", "r²SCAN+rVV10": 5.0, "HSE06-D3(BJ)": 4.53, "rev-vdW-DF2": 4.18, "RPBE": 2.68, "ωB97M-V": 4.98}, {"member": "Cl", "note": "[Hf's share of the crystal] + HCl → HfF₃Cl + HF.", "r²SCAN+rVV10": 2.91, "HSE06-D3(BJ)": 2.5, "rev-vdW-DF2": 2.18, "RPBE": 0.69, "ωB97M-V": 2.95}, {"member": "C₂H₅", "note": "[Hf's share of the crystal] + C₂H₆ → HfF₃(C₂H₅) + HF.", "r²SCAN+rVV10": 5.07, "HSE06-D3(BJ)": 4.61, "rev-vdW-DF2": 4.25, "RPBE": 2.8, "ωB97M-V": 5.07}, {"member": "H", "note": "[Hf's share of the crystal] + H₂ → HfHF₃ + HF.", "r²SCAN+rVV10": 4.88, "HSE06-D3(BJ)": 4.34, "rev-vdW-DF2": 4.06, "RPBE": 2.47, "ωB97M-V": 4.77}, {"member": "Me₂amd", "note": "[Hf's share of the crystal] + H(Me₂amd) → HfF₃(Me₂amd) + HF.", "r²SCAN+rVV10": 2.92, "HSE06-D3(BJ)": 2.52, "rev-vdW-DF2": 2.22, "RPBE": 0.94, "ωB97M-V": 2.92}, {"member": "NMe₂", "note": "[Hf's share of the crystal] + HNMe₂ → HfF₃(NMe₂) + HF.", "r²SCAN+rVV10": 3.83, "HSE06-D3(BJ)": 3.42, "rev-vdW-DF2": 3.03, "RPBE": 1.66, "ωB97M-V": 3.87}, {"member": "OCH₃", "note": "[Hf's share of the crystal] + CH₃OH → HfF₃(OCH₃) + HF.", "r²SCAN+rVV10": 3.09, "HSE06-D3(BJ)": 2.7, "rev-vdW-DF2": 2.31, "RPBE": 0.9, "ωB97M-V": 3.1}, {"member": "acac", "note": "[Hf's share of the crystal] + Hacac → HfF₃(acac) + HF.", "r²SCAN+rVV10": 2.43, "HSE06-D3(BJ)": 2.09, "rev-vdW-DF2": 1.8, "RPBE": 0.53, "ωB97M-V": 2.39}, {"member": "hfac", "note": "[Hf's share of the crystal] + Hhfac → HfF₃(hfac) + HF.", "r²SCAN+rVV10": 2.59, "HSE06-D3(BJ)": 2.27, "rev-vdW-DF2": 1.96, "RPBE": 0.69, "ωB97M-V": 2.6}], "agreement": {"margin": 0.03, "all methods but RPBE": {"on_each_member's_sign": {"agree": 9, "disagree": 0}, "on_each_pair's_order": {"agree": 35, "disagree": 0, "too_close_to_tell": 1}}, "all methods": {"on_each_member's_sign": {"agree": 9, "disagree": 0}, "on_each_pair's_order": {"agree": 33, "disagree": 1, "too_close_to_tell": 2}}, "HSE06-D3(BJ) against r²SCAN+rVV10": {"on_each_member's_sign": {"agree": 9, "disagree": 0}, "on_each_pair's_order": {"agree": 35, "disagree": 0, "too_close_to_tell": 1}, "mean_difference": -0.416, "mean_absolute_difference_as_percent_of_the_mean_size": 11.4, "mean_absolute_difference_in_changes_between_members_as_percent_of_their_mean_size": 6.3}, "rev-vdW-DF2 against r²SCAN+rVV10": {"on_each_member's_sign": {"agree": 9, "disagree": 0}, "on_each_pair's_order": {"agree": 35, "disagree": 0, "too_close_to_tell": 1}, "mean_difference": -0.748, "mean_absolute_difference_as_percent_of_the_mean_size": 20.6, "mean_absolute_difference_in_changes_between_members_as_percent_of_their_mean_size": 7.2}, "ωB97M-V against r²SCAN+rVV10": {"on_each_member's_sign": {"agree": 9, "disagree": 0}, "on_each_pair's_order": {"agree": 35, "disagree": 0, "too_close_to_tell": 1}, "mean_difference": -0.00778, "mean_absolute_difference_as_percent_of_the_mean_size": 0.8, "mean_absolute_difference_in_changes_between_members_as_percent_of_their_mean_size": 4.0}, "RPBE against r²SCAN+rVV10": {"on_each_member's_sign": {"agree": 9, "disagree": 0}, "on_each_pair's_order": {"agree": 33, "disagree": 1, "too_close_to_tell": 2}, "mean_difference": -2.15, "mean_absolute_difference_as_percent_of_the_mean_size": 59.2, "mean_absolute_difference_in_changes_between_members_as_percent_of_their_mean_size": 17.4}}}]}